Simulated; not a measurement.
{"formula": "Ba2LaAlSe5", "space_group": "Cmc2_1", "property": "band gap", "method": {"name": "HSE06, without phonons or spin–orbit coupling, but for the values that name the coupling", "program": "dft", "known_error": "In our tests on 150 semiconductors to which it gave 1 to 4 eV, HSE06 missed the measured gap by 0.3 eV on average, and was up to about 1 eV too narrow in ionic ones."}, "notes": ["In our tests on 16 gaps under 4 eV, HSE06 with the coupling was 0.2 eV narrower than measured on average, and it can be 1 eV narrower in an ionic crystal."], "structure": {"cell": {"a": 4.285, "b": 18.887, "c": 13.505}, "sites": [["Ba", "4a", 0, 0.117, 0], ["Ba", "4a", 0, 0.1254, 0.3498], ["La", "4a", 0, 0.1996, 0.654], ["Al", "4a", 0, 0.4462, 0.2682], ["Se", "4a", 0, 0.0327, 0.6739], ["Se", "4a", 0, 0.2972, 0.0055], ["Se", "4a", 0, 0.3218, 0.3133], ["Se", "4a", 0, 0.3515, 0.6737], ["Se", "4a", 0, 0.4953, 0.9201]], "relaxed_in": "r²SCAN+rVV10", "starting_structure": "a calculated one from the Alexandria database"}, "values": {"band_gap_eV": 2.44, "gap_type": "direct", "valence_top_at": "Γ", "conduction_bottom_at": "Γ", "least_direct_gap_eV": 2.44, "band_gap_with_spin_orbit_eV": 2.36}, "ground_state": {"method": "r²SCAN+rVV10", "program": "dft", "energy_above_hull_meV_per_atom": 26, "band_gap_eV": 2.03, "magnetic_order": "none"}, "notes_on_the_results": {"notes": ["The gap with spin–orbit coupling is HSE06's, less the 0.08 eV that the coupling takes from the gap in r²SCAN on this structure."]}, "run_times": {"this_property": ["HSE06 single point with band energies (18 atoms, 20 k-points, bands at 3 k-points): 30 s on 32 vCPUs (AMD EPYC).", "r²SCAN single point, 2 runs (18 atoms): 18 s (20 k-points) and 44 s (80 k-points) on 4 vCPUs (AMD EPYC).", "r²SCAN single point with band energies (18 atoms, 20 k-points, bands at 54 k-points): 24 s on 16 vCPUs (AMD EPYC).", "r²SCAN single point with band energies (18 atoms, 20 k-points, bands at 10 k-points): 29 s on 4 vCPUs (AMD EPYC).", "r²SCAN+SOC single point with band energies (18 atoms, 20 k-points, with a search for the band edges over many further k-points): 2.6 min on 16 vCPUs (AMD EPYC).", "Together these used 71 vCPU-minutes.", "Of these, the runs added for a study of the band edges with spin–orbit coupling (methods run: r²SCAN, r²SCAN+SOC) used 55 vCPU-minutes.", "A calculation may also rest on runs that weren't added for it."]}}